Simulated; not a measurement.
{"formula": "ZrAl2Si", "space_group": "I-4m2", "property": "Bader charges", "method": {"name": "r²SCAN, with Bader's analysis of the density", "program": "our DFT code", "known_error": "In our tests on over 100 crystals, our DFT code's and VASP's mean charges of an element differed by 0.01 e in the median, and by about 0.3 e at most, in perchlorates, where our DFT code's match a calculation with all the electrons."}, "notes": ["Sites are numbered by element in the order of the structure's list, and are given only where an element's atoms differ by 0.05 e or more.", "A Bader charge is not an oxidation state: in a salt it's usually smaller, and in an alloy it also counts how the atoms share the space.", "Our own script averages the atoms' charges, and gives any maximum of the density on a bond between two like atoms of a non-metal or metalloid to those atoms.", "Electrons between the atoms, as in an electride, count as an atom's unless the density has a maximum there."], "caution": "The crystal's structure or ground state is in some doubt; see the notes after the results.", "structure": {"cell": {"a": 3.897, "c": 8.647}, "sites": [["Zr", "2a", 0, 0, 0], ["Al", "2b", 0, 0, 0.5], ["Al", "2c", 0, 0.5, 0.25], ["Si", "2d", 0, 0.5, 0.75]], "relaxed_in": "r²SCAN", "starting_structure": "a calculated one from the Materials Project"}, "values": {"mean_charges_e": {"Zr": 0.91, "Al": 0.39, "Si": -1.69}, "charges_of_unlike_sites_e": {"Al1": 0.15, "Al2": 0.62}, "mean_basin_volumes_Å3": {"Zr": 15.4, "Al": 13.5, "Si": 23.3}}, "ground_state": {"method": "r²SCAN", "program": "our DFT code", "energy_above_hull_meV_per_atom": 52, "magnetic_order": "none"}, "notes_on_the_results": {"notes": ["The remaining notes are on the crystal's structure and ground state.", "Another structure of this formula, one from Alexandria in space group I4/mmm, lies 10 meV per atom below the crystal."]}, "run_times": {"this_property": ["Our DFT code, r²SCAN single point with Bader charges (4 atoms, 3,200 k-points): 19 s on 4 vCPUs (Intel Xeon)."]}}